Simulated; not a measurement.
{"formula": "TcBr3", "space_group": "Pmmn", "property": "orbital make-up of the electronic states", "method": {"name": "r²SCAN+rVV10, with Löwdin's projections of the states", "program": "our DFT code", "known_error": "In our tests on 61 crystals, our DFT code and VASP agreed within 0.05 eV on a centre and 1 point on a share nine times in ten, but another choice of orbitals often changes a share by 10 to 60% of itself, and typically moves a centre by 0.1 eV, or by 0.3 for an early metal's d and 0.7 for a metal's p."}, "notes": ["Our DFT code projects the states on free atoms' orbitals, made orthogonal by Löwdin's method, and our own script averages over energy, so counts and shares are approximate.", "A shell's centre is the mean energy of the middle 80% of its filled states, over all its element's atoms, and its marks are the means around their 10% and 90% points. Its count includes its share of the bonds, so a formally empty shell has one too.", "Energies are from the valence-band top, and states are counted down to −12 eV, or −17 for Br 4p. A shell may have gaps between its marks, so its centre is a mean and needn't be a level. Weight in a distant band can pull a mark far out, and the centre too.", "The shares of the highest filled and the lowest empty state are means over any states that are degenerate with them. Those within 0.3 eV can differ, since a flatter band nearby can outweigh that state.", "The rest of the states lies in shells that aren't named, such as most elements' outer s, or in no orbital, as between the atoms. Most metals' empty p shells aren't projected on, so their neighbours' counts and shares take in part of that weight.", "These states are calculated without spin–orbit coupling, which would split Br 4p.", "The remaining notes are on the crystal's structure and ground state.", "A real form can lie above another if it is made at high pressure or temperature. DFT can also misrank two forms, as r²SCAN puts rutile above anatase, and hcp Co above bcc.", "Without a U, the gap in r²SCAN+rVV10 of a compound with moments on an open d shell can be several times too narrow.", "r²SCAN+rVV10 can choose the wrong magnetic order, or give one to a crystal that really has none."], "caution": "The crystal's structure or ground state is in some doubt; see the notes after the results.", "values": {"filled_shells": {"Tc 4d": {"electrons_per_atom": 5.7, "centre_eV": -2.69, "lower_mark_eV": -5.4, "upper_mark_eV": -0.2}, "Br 4p": {"electrons_per_atom": 5.2, "centre_eV": -3.76, "lower_mark_eV": -5.6, "upper_mark_eV": -1.8}}, "shares_within_0.3_eV_of_the_valence_band_top_percent": {"Tc 4d": 81, "Br 4p": 17, "the rest": 2}, "shares_within_0.3_eV_of_the_conduction_band_bottom_percent": {"Tc 4d": 77, "Br 4p": 21, "the rest": 2}, "shares_of_the_highest_filled_state_percent": {"Tc 4d": 80, "Br 4p": 19, "the rest": 1}, "shares_of_the_lowest_empty_state_percent": {"Tc 4d": 71, "Br 4p": 27, "the rest": 3}}, "structure": {"origin_choice": 2, "cell": {"a": 6.026, "b": 11.197, "c": 6.47}, "sites": [["Tc", "4f", 0.023, 0.25, 0.242], ["Br", "2a", 0.25, 0.25, 0.9167], ["Br", "2b", 0.25, 0.75, 0.4559], ["Br", "4e", 0.25, 0.0869, 0.404], ["Br", "4e", 0.25, 0.599, 0.9086]], "relaxed_in": "r²SCAN+rVV10", "starting_structure": "a measured one from the Crystallography Open Database"}, "ground_state": {"method": "r²SCAN+rVV10", "program": "our DFT code", "energy_above_hull_meV_per_atom": 31, "magnetic_order": "antiferromagnetic"}, "notes_on_the_results": {"notes": ["The remaining notes are on the crystal's structure and ground state.", "Another structure of this formula, one built by analogy with a form of TcCl₃, in space group R-3m, lies 22 meV per atom below the crystal.", "In its magnetic order, a distortion shifts atoms by up to 0.04 Å, which is averaged out in the structure that is given."]}, "run_times": {"this_property": ["Our DFT code, r²SCAN+rVV10 single point with density of states (32 atoms, 48 k-points, 245-point k-mesh for the density of states, spin-polarised): 5.0 min on 16 vCPUs (AMD EPYC)."]}}